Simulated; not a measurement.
{"material": "amorphous Nb₀.₇Si₀.₃O₂.₃₅ on Ge₇Sn", "family": "amorphous insulators on silicon, germanium and other cubic channels", "design": {"channel": "Ge7Sn", "host": "Nb", "guest": "Si", "share": 0.3, "nitrogen": 0}, "what": "one cell of amorphous Nb₀.₇Si₀.₃O₂.₃₅", "formula": "Nb22O73Si9", "method": "Quenched from the melt with the learned potential PET-MAD, which also gave the vibrations, and relaxed with its cell in r²SCAN (our DFT code). The gap with vibrations is from one snapshot, so its difference from the gap at rest is noisy. A gap is at Γ. It passes over one filled level for every 20 anions, and up to as many empty ones that are spread over fewer than ten atoms. The number of empty levels that are passed over is 0 in r²SCAN, 0 in HSE06, and in dielectric-dependent PBE0 0 at rest and 1 in the snapshot. So those four gaps may not all end on the same level. With no empty level passed over in each, and the same filled ones, the gaps would be 3.57, 4.62, 5.65 and 5.30 eV. Our DFT code is version 0.2.0, and VASP is version 6.6.1, in our patched build r10. PET-MAD gives forces in two ways, as the gradient of its energy and by a quicker direct prediction, which needn't agree with it. This cell was quenched with the gradient, and the glasses in the method's own check against measurements with the direct forces. The optical permittivity is from r²SCAN in VASP.", "check_against_measurements": {"summary": "This method failed its check, against internal photoemission from one group on 12 channels and photoemission from seven groups on silicon. Between channels, a change in the insulator's conduction edge over the channel's valence edge was 0.68 eV off (root mean square), where 0.5 was allowed and predicting no change gives 0.70. A change of insulator was 0.69 eV off for electrons, against 0.64, and 0.87 for holes, against 0.92. Without silica, both were about twice as far off as predicting no change. Against internal photoemission, the conduction edges of insulators other than silica lay 0.5 eV too low on silicon, on average, and 0.5 eV too high on germanium. Barriers for holes were 0.7 eV too high on average, and Al₂O₃'s and HfO₂'s on silicon 0.9 to 2.3 eV too high. Nine of the alloy channels weren't compared, SiGe among them. The channel's gap, which the barrier for electrons subtracts, is unchecked, as are the density, the permittivity and the bonds.", "properties": {}}, "caveats": ["By our own rule, a cell is partly crystallised if its cations' strongest Bragg peak is over half a perfect crystal's. Glassy ones have 0.15 to 0.4 of it, and some lie between.", "The hybrid's gaps of these glasses can miss those of real films by about 2 eV either way. Silica's is 9.9 eV against a measured 8.9 (Afanas'ev and Stesmans, 2000)."], "quench_ps": 14.1, "partly_crystallised": false, "density_g_cm3": 3.461, "optical_permittivity_zz": 3.592, "gap_ev": {"r2scan": 3.567, "hse06": 4.619, "dielectric_dependent_pbe0": 5.65, "dielectric_dependent_pbe0_with_vibrations": 5.457}, "cations": {"Nb": {"anions_around": 5.364, "median_bond_angstrom": 1.941}, "Si": {"anions_around": 4.0, "median_bond_angstrom": 1.626}}, "largest_force_left_ev_angstrom": 0.064, "structure_from_learned_potential": {"lattice_angstrom": [[11.911, 0.0, 0.0], [0.0, 11.911, 0.0], [0.0, 0.0, 11.911]], "sites_fractional": [["Nb", 0.4822, 0.0254, 0.8612], ["O", 0.7936, 0.3293, 0.2933], ["O", 0.486, 0.7682, 0.2557], ["Nb", 0.1389, 0.3949, 0.68], ["O", 0.8898, 0.8525, 0.3277], ["O", 0.0002, 0.2639, 0.3775], ["O", 0.5932, 0.2845, 0.4041], ["O", 0.6715, 0.116, 0.2981], ["O", 0.174, 0.2821, 0.2651], ["O", 0.0296, 0.1242, 0.5442], ["O", 0.3941, 0.3566, 0.4049], ["O", 0.1367, 0.0748, 0.3572], ["O", 0.4059, 0.0267, 0.4008], ["O", 0.7582, 0.7705, 0.9566], ["Si", 0.1116, 0.0334, 0.4857], ["Nb", 0.6406, 0.0437, 0.1291], ["O", 0.3135, 0.3279, 0.8765], ["O", 0.8763, 0.5078, 0.4936], ["Nb", 0.3919, 0.2521, 0.7534], ["Si", 0.9177, 0.866, 0.4616], ["O", 0.9197, 0.3035, 0.591], ["Nb", 0.8125, 0.4256, 0.6136], ["Nb", 0.3372, 0.3348, 0.255], ["O", 0.2408, 0.467, 0.3045], ["O", 0.8203, 0.1551, 0.4644], ["O", 0.5053, 0.0069, 0.1995], ["O", 0.2999, 0.9643, 0.2095], ["Si", 0.6357, 0.7139, 0.9525], ["O", 0.6576, 0.1951, 0.1082], ["O", 0.0686, 0.5773, 0.4004], ["O", 0.7347, 0.5739, 0.6528], ["O", 0.4946, 0.5814, 0.1564], ["Nb", 0.0642, 0.1526, 0.2389], ["Nb", 0.474, 0.8059, 0.736], ["O", 0.3754, 0.0832, 0.7286], ["O", 0.922, 0.6199, 0.8748], ["O", 0.5441, 0.7653, 0.0417], ["O", 0.1232, 0.4023, 0.5168], ["Si", 0.9398, 0.2126, 0.492], ["Nb", 0.0026, 0.6085, 0.5366], ["O", 0.0431, 0.9163, 0.4806], ["Nb", 0.706, 0.0394, 0.4493], ["Nb", 0.5772, 0.4732, 0.0792], ["Si", 0.458, 0.7132, 0.1342], ["O", 0.2308, 0.029, 0.5491], ["O", 0.3526, 0.0525, 0.981], ["Nb", 0.2127, 0.6905, 0.981], ["O", 0.6706, 0.6432, 0.4145], ["O", 0.1929, 0.8618, 0.9989], ["Si", 0.231, 0.6517, 0.7033], ["Nb", 0.6515, 0.2768, 0.2586], ["Nb", 0.9213, 0.7602, 0.9686], ["Nb", 0.6189, 0.6128, 0.5598], ["O", 0.2305, 0.2737, 0.6846], ["O", 0.9046, 0.4276, 0.0083], ["O", 0.5897, 0.059, 0.5389], ["O", 0.0725, 0.6704, 0.0286], ["O", 0.9201, 0.7412, 0.5177], ["O", 0.6761, 0.3712, 0.5714], ["O", 0.5707, 0.7478, 0.605], ["O", 0.6585, 0.9053, 0.3661], ["O", 0.9597, 0.0322, 0.2299], ["O", 0.9534, 0.2416, 0.1469], ["O", 0.2779, 0.5387, 0.9643], ["O", 0.3933, 0.879, 0.8489], ["O", 0.3697, 0.177, 0.2445], ["O", 0.5694, 0.9486, 0.7612], ["Si", 0.3386, 0.417, 0.9747], ["O", 0.3138, 0.371, 0.1007], ["O", 0.5142, 0.3613, 0.2058], ["O", 0.4779, 0.4242, 0.9702], ["O", 0.3569, 0.7004, 0.6925], ["O", 0.7129, 0.4046, 0.1263], ["O", 0.9907, 0.4554, 0.2383], ["O", 0.5904, 0.0091, 0.984], ["O", 0.4752, 0.3663, 0.6919], ["O", 0.9446, 0.8373, 0.1119], ["O", 0.1872, 0.6964, 0.8249], ["O", 0.1379, 0.6739, 0.607], ["O", 0.5021, 0.1875, 0.8502], ["O", 0.989, 0.5103, 0.6743], ["O", 0.4258, 0.2112, 0.573], ["Nb", 0.1042, 0.4197, 0.3575], ["Nb", 0.5043, 0.3472, 0.523], ["O", 0.9687, 0.8568, 0.8755], ["O", 0.3303, 0.7196, 0.0949], ["O", 0.8178, 0.9388, 0.5162], ["O", 0.4201, 0.902, 0.6066], ["Nb", 0.6377, 0.761, 0.3104], ["O", 0.7695, 0.9576, 0.158], ["Nb", 0.9338, 0.4677, 0.857], ["Nb", 0.3899, 0.0423, 0.5617], ["O", 0.0652, 0.3813, 0.8247], ["Nb", 0.2433, 0.9903, 0.0643], ["O", 0.7226, 0.7255, 0.1985], ["O", 0.1399, 0.1052, 0.1063], ["O", 0.501, 0.511, 0.5323], ["O", 0.2379, 0.5123, 0.7073], ["Nb", 0.8841, 0.3763, 0.1613], ["O", 0.6493, 0.5808, 0.988], ["O", 0.8152, 0.406, 0.7797], ["Si", 0.8918, 0.9155, 0.2064], ["Si", 0.3946, 0.0447, 0.2692], ["O", 0.5745, 0.7211, 0.8312]]}, "structure_after_r2scan": {"lattice_angstrom": [[11.601, -0.156, -0.034], [-0.156, 12.005, -0.167], [-0.034, -0.167, 11.94]], "sites_fractional": [["Nb", 0.4808, 0.0297, 0.8586], ["O", 0.794, 0.3387, 0.2935], ["O", 0.4866, 0.7664, 0.2633], ["Nb", 0.1259, 0.3842, 0.6727], ["O", 0.8828, 0.8431, 0.3226], ["O", 0.9999, 0.2661, 0.3803], ["O", 0.5897, 0.278, 0.4043], ["O", 0.6794, 0.1175, 0.2988], ["O", 0.1727, 0.2838, 0.2631], ["O", 0.0331, 0.1207, 0.5389], ["O", 0.3912, 0.3527, 0.4097], ["O", 0.1457, 0.0812, 0.3528], ["O", 0.404, 0.0237, 0.3977], ["O", 0.7557, 0.7808, 0.9632], ["Si", 0.1176, 0.0341, 0.477], ["Nb", 0.6406, 0.0436, 0.13], ["O", 0.3048, 0.3202, 0.8752], ["O", 0.8816, 0.4987, 0.4869], ["Nb", 0.3883, 0.2496, 0.7517], ["Si", 0.9191, 0.866, 0.4547], ["O", 0.9508, 0.3102, 0.6021], ["Nb", 0.8199, 0.4269, 0.6128], ["Nb", 0.3423, 0.334, 0.2525], ["O", 0.2518, 0.4682, 0.3007], ["O", 0.8177, 0.1705, 0.4823], ["O", 0.504, 0.0043, 0.2002], ["O", 0.292, 0.9652, 0.2036], ["Si", 0.6312, 0.7189, 0.9569], ["O", 0.6578, 0.196, 0.1127], ["O", 0.0743, 0.5811, 0.4034], ["O", 0.7467, 0.5737, 0.6484], ["O", 0.4931, 0.5804, 0.1582], ["Nb", 0.0601, 0.1542, 0.2402], ["Nb", 0.475, 0.8077, 0.7345], ["O", 0.3733, 0.0807, 0.7264], ["O", 0.9093, 0.6236, 0.8781], ["O", 0.5354, 0.7653, 0.0459], ["O", 0.1347, 0.4061, 0.5088], ["Si", 0.9488, 0.2168, 0.4979], ["Nb", 0.0018, 0.6144, 0.5356], ["O", 0.0504, 0.9145, 0.4641], ["Nb", 0.7093, 0.047, 0.4479], ["Nb", 0.5793, 0.4776, 0.077], ["Si", 0.4545, 0.7101, 0.1416], ["O", 0.2355, 0.0268, 0.5463], ["O", 0.3465, 0.0536, 0.9799], ["Nb", 0.2084, 0.6802, 0.987], ["O", 0.6748, 0.6457, 0.4128], ["O", 0.1973, 0.8509, 0.9958], ["Si", 0.2303, 0.6421, 0.7063], ["Nb", 0.6512, 0.2782, 0.2604], ["Nb", 0.9217, 0.7653, 0.9711], ["Nb", 0.6261, 0.6141, 0.5583], ["O", 0.2227, 0.2697, 0.679], ["O", 0.9097, 0.4281, 0.0066], ["O", 0.588, 0.0583, 0.5384], ["O", 0.0633, 0.6653, 0.0337], ["O", 0.9171, 0.7449, 0.5147], ["O", 0.6793, 0.368, 0.5714], ["O", 0.5814, 0.7475, 0.6093], ["O", 0.6622, 0.9112, 0.3637], ["O", 0.9449, 0.0377, 0.2527], ["O", 0.9489, 0.2415, 0.1478], ["O", 0.2711, 0.5288, 0.9698], ["O", 0.3895, 0.8836, 0.8425], ["O", 0.3726, 0.1762, 0.2449], ["O", 0.5735, 0.9535, 0.7617], ["Si", 0.3327, 0.4095, 0.9752], ["O", 0.3102, 0.3603, 0.0986], ["O", 0.5141, 0.3657, 0.2093], ["O", 0.4757, 0.421, 0.9708], ["O", 0.3593, 0.6942, 0.6943], ["O", 0.715, 0.4095, 0.1229], ["O", 0.9956, 0.4578, 0.2366], ["O", 0.5877, 0.0117, 0.9845], ["O", 0.4712, 0.3673, 0.6948], ["O", 0.9558, 0.8533, 0.1116], ["O", 0.1871, 0.6825, 0.83], ["O", 0.1381, 0.6761, 0.6111], ["O", 0.5018, 0.1909, 0.8502], ["O", 0.9818, 0.519, 0.6733], ["O", 0.4267, 0.2076, 0.5759], ["Nb", 0.1102, 0.4232, 0.3556], ["Nb", 0.5026, 0.345, 0.5256], ["O", 0.9743, 0.8536, 0.8749], ["O", 0.3217, 0.7113, 0.107], ["O", 0.8267, 0.9496, 0.5084], ["O", 0.4227, 0.8966, 0.6032], ["Nb", 0.6442, 0.7633, 0.3117], ["O", 0.765, 0.951, 0.1555], ["Nb", 0.9306, 0.4736, 0.8572], ["Nb", 0.399, 0.0371, 0.5593], ["O", 0.0615, 0.3876, 0.8212], ["Nb", 0.2347, 0.9864, 0.0588], ["O", 0.7191, 0.7231, 0.1937], ["O", 0.1235, 0.094, 0.1074], ["O", 0.5058, 0.5091, 0.5362], ["O", 0.2304, 0.5054, 0.7009], ["Nb", 0.8861, 0.3786, 0.1562], ["O", 0.6465, 0.5866, 0.9868], ["O", 0.8119, 0.4046, 0.7784], ["Si", 0.8893, 0.9173, 0.2094], ["Si", 0.3903, 0.0446, 0.2678], ["O", 0.5712, 0.7265, 0.8347]]}, "run_times": ["r²SCAN and HSE06 on the channel's crystal in our DFT code (8 atoms): 55 s on 16 vCPUs (Intel Xeon).", "melt and quench of the insulator on the channel with PET-MAD, 10 runs (238 atoms): 558 to 3,204 s each on 16 vCPUs (AMD EPYC, Intel Xeon).", "r²SCAN relaxation of the stack in our DFT code, 10 runs (238 atoms): 328 to 592 s each on 16 vCPUs (AMD EPYC, Intel Xeon).", "melt, quench and vibrations of the glass with PET-MAD, on its energy's gradient, 6 runs (104 atoms): 2,928 to 3,468 s each on 4 vCPUs (AMD EPYC, Intel Xeon).", "r²SCAN relaxation of the glass in our DFT code, 6 runs (104 atoms): 152 to 930 s each on 16 vCPUs (AMD EPYC, Intel Xeon).", "levels of the glass in our DFT code, once with HSE06 and twice with dielectric-dependent PBE0, 6 runs (104 atoms): 268 to 694 s each on 16 vCPUs (AMD EPYC, Intel Xeon)."]}